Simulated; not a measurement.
{"formula": "Sr3Ir2O7", "space_group": "I4/mmm", "property": "Bader charges", "method": {"name": "r²SCAN, with Bader's analysis of the density", "program": "our DFT code", "known_error": "In our tests on over 100 crystals, our DFT code's and VASP's mean charges of an element differed by 0.01 e in the median, and by about 0.3 e at most, in perchlorates, where our DFT code's match a calculation with all the electrons."}, "notes": ["Sites are numbered by element in the order of the structure's list, and are given only where an element's atoms differ by 0.05 e or more.", "A Bader charge is not an oxidation state: in a salt it's usually smaller, and in an alloy it also counts how the atoms share the space.", "Our own script averages the atoms' charges, and gives any maximum of the density on a bond between two like atoms of a non-metal or metalloid to those atoms.", "Electrons between the atoms, as in an electride, count as an atom's unless the density has a maximum there.", "The values leave out spin–orbit coupling.", "The remaining notes are on the crystal's structure and ground state.", "Without a U, r²SCAN can turn an insulating oxide or halide with moments into a metal.", "r²SCAN can give a metal moments that are too large, or that the real one lacks, and can choose the wrong order."], "caution": "The crystal's structure or ground state is in some doubt; see the notes after the results.", "values": {"mean_charges_e": {"Sr": 1.62, "Ir": 1.8, "O": -1.21}, "charges_of_unlike_sites_e": {"O1": -1.22, "O2": -1.3, "O3": -1.16}, "mean_basin_volumes_Å3": {"Sr": 16.2, "Ir": 11.4, "O": 12.5}}, "structure": {"cell": {"a": 3.925, "c": 20.625}, "sites": [["Sr", "2a", 0, 0, 0], ["Sr", "4e", 0, 0, 0.1849], ["Ir", "4e", 0, 0, 0.4005], ["O", "2b", 0, 0, 0.5], ["O", "4e", 0, 0, 0.3026], ["O", "8g", 0, 0.5, 0.0967]], "relaxed_in": "r²SCAN", "starting_structure": "a calculated one from the Materials Project"}, "ground_state": {"method": "r²SCAN", "program": "our DFT code", "energy_above_hull_meV_per_atom": 66, "magnetic_order": "antiferromagnetic", "kind_of_order_is_decided_in_this_method": false}, "notes_on_the_results": {"notes": ["The remaining notes are on the crystal's structure and ground state.", "The crystal's relaxation began in space group C2/m with 12 atoms in the primitive cell, and ended within 0.03 Å of the higher symmetry of space group I4/mmm.", "Another structure of this formula, one from the Materials Project in space group Ccce, lies 36 meV per atom below the crystal.", "The magnetic order is undecided, since the lowest states are too close to rank with confidence.", "Spin–orbit coupling takes the ground state's density of states at the Fermi level from 0.35 to 0.44 per eV per atom.", "The moments vanish in a run with spin–orbit coupling, so the magnetic order that is given may exist only without it."]}, "run_times": {"this_property": ["Our DFT code, r²SCAN single point with Bader charges (12 atoms, 675 k-points, spin-polarised): 35 s on 16 vCPUs (AMD EPYC)."]}}